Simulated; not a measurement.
{"formula": "Ca2PdPt4Ga3", "space_group": "P-4m2", "property": "optical response and colour of a metal", "method": {"name": "r²SCAN", "program": "dft", "known_error": "In our tests on 21 metals, its reflectance near 633 nm missed the measured one by 4 percentage points in the median, but by 19 to 28 in copper, TiN and AuAl₂, and in an earlier test by 38 in VN."}, "notes": ["The spectrum is that of independent particles, without local fields or spin–orbit coupling. The free electrons' damping isn't calculated, but taken as 0.1 eV. The transitions between bands are smeared by 0.1 eV, and their lifetimes, which would smooth peaks and dips, are left out.", "A reflectance is a flat surface's at normal incidence, and the colour is that of its mirror reflection in daylight. They and ε are means over polarisations. The film is free-standing and has that mean ε, and the sunlight is AM1.5G. The sphere is far smaller than the wavelength, and a value for a range is a mean over photon energy.", "The lowest plasmon is taken as the first energy at which ε₁ rises through zero with an ε₂ under 2, or under 5 if that zero is sharp. The strongest peak of energy loss can lie far higher. Over 8 eV ε₁ often grazes zero, so the plasmon can be many eV wide, and another zero could have counted. Its energy hasn't been tested against measurement."], "structure": {"cell": {"a": 4.072, "c": 11.179}, "sites": [["Ca", "2g", 0, 0.5, 0.2431], ["Pd", "1a", 0, 0, 0], ["Pt", "1c", 0.5, 0.5, 0.5], ["Pt", "1d", 0, 0, 0.5], ["Pt", "2g", 0, 0.5, 0.8476], ["Ga", "1b", 0.5, 0.5, 0], ["Ga", "2g", 0, 0.5, 0.6316]], "relaxed_in": "r²SCAN", "starting_structure": "a calculated one from the Alexandria database"}, "values": {"unscreened_plasma_energy_of_free_electrons_eV": 3.68, "least_unscreened_plasma_energy_over_polarisations_eV": 3.48, "polarisation_of_plasmon_and_onset": "none, as they are those of the mean ε", "lowest_plasmon_eV": 12.52, "interband_onset_eV": null, "reflectance_percent": {"450 nm": 51, "550 nm": 54, "633 nm": 58, "650 nm": 59}, "permittivity_at_633_nm": {"ε1": -5.6, "ε2": 17}, "interband_ε2": {"0.5 eV": 98, "0.75 eV": 43, "1 eV": 43, "1.25 eV": 33, "1.5 eV": 24, "2 eV": 16, "3 eV": 10, "5 eV": 6.1}, "plasmonic_quality_−ε1/ε2_at_633_nm": 0.33, "colour_CIELAB": {"L*": 79, "a*": 1, "b*": 4, "C*": 4}, "sunlight_absorbed_by_an_opaque_piece_percent": 39, "daylight_through_a_10_nm_film_percent": 29, "width_of_hyperbolic_range_eV": 0.0, "absorption_of_a_small_sphere_in_water_um2_per_um3": {"400 to 700 nm": 20, "700 to 1350 nm": 5.1}, "mean_interband_ε2_from_800_to_2500_nm": 44}, "ground_state": {"method": "r²SCAN", "program": "dft", "energy_above_hull_meV_per_atom": 64, "magnetic_order": "none"}, "notes_on_the_results": {"notes": ["The free electrons' plasma energy is 3.68 eV (3.8 across c and 3.5 along c). The mean ε₁ first rises through zero at 7.52 eV, but with an ε₂ of 3.3 that is too damped to count as a plasmon. With such a loss a zero counts only if its width is under a fifth of its energy, and this one's width is 7.40 eV. The lowest zero that is sharp, or has little loss, is the plasmon at 12.52 eV.", "Up to 8 eV, the mean ε₂ of the transitions between bands has a local peak of 97 at 0.4 eV. It is already over 1 at 0.3 eV, the lowest energy that is looked at, so no onset is given. A clear window, in which it stays under 1 just above the plasmon, is looked for only where the plasmon lies under 5 eV.", "At 633 nm, depending on the polarisation, it reflects 59% across c and 56% along c, a contrast of 3 points.", "The absorption of a small sphere of it in water has no strong, clear peak between 0.5 and 5 eV, but rises to 69 μm² per μm³ by 5 eV. The sphere's plasmon needs ε₁ near −3.5 and a small ε₂.", "From 4.41 eV to 5.50 eV, ε₁ is negative for one polarisation and positive for another, and that is the widest of several such stretches. But to count as hyperbolic it has to be larger in size than ε₂ in both, and no such range is 0.05 eV wide. Within that stretch it comes nearest at 4.88 eV, where ε is −0.56 + 6.1i across c and 0.51 + 6.3i along c."]}, "run_times": {"this_property": ["r²SCAN single point with independent-particle optics (10 atoms, 324 k-points, 162-point k-mesh for the optics, 168 bands, k·p interpolation between the k-points): 2.2 min on 4 vCPUs (AMD EPYC)."]}}